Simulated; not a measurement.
{"formula": "Pb2As3O6Br", "space_group": "P2_1/m", "property": "surface energy and band edges", "of": {"face": "(0 0 1)", "termination": "Br, with As at 0.91 Å beneath it as cut"}, "method": {"name": "r²SCAN on a slab, with HSE06 for the band edges that are marked so", "program": "dft", "known_error": "In our tests on ten faces, ionisation energies were on average 0.4 eV off in HSE06 and 0.8 in r²SCAN, and up to 1.1 and 1.7 too low (MgO), and seven faces' affinities 0.3 and 0.4 eV off on average, and up to 0.9 and 1.2; the surface energy is untested."}, "notes": ["The cut breaks 4.5 Pb–Br (3.82 Å) bonds per nm², for the two new faces together.", "The slab is bare and stoichiometric. A learned potential (PET-OMat) chose its cut and starting positions, from which r²SCAN relaxed it, with its middle held. A reconstruction may have been missed.", "The remaining notes are on the crystal's structure and ground state.", "The gap in r²SCAN is typically 20 to 30% too narrow, by our tests.", "With spin–orbit coupling a gap in r²SCAN is usually too narrow, so it needn't be nearer the real one than the gap without."], "caution": "Some of these results are doubtful; see the notes after them.", "structure": {"cell": {"a": 8.344, "b": 5.378, "c": 10.776, "beta": 107.48}, "sites": [["Pb", "2e", 0.0315, 0.25, 0.221], ["Pb", "2e", 0.157, 0.25, 0.6076], ["As", "2e", 0.6002, 0.25, 0.1845], ["As", "2e", 0.6037, 0.25, 0.8352], ["As", "2e", 0.7346, 0.25, 0.5831], ["O", "2e", 0.7655, 0.25, 0.7597], ["O", "2e", 0.7998, 0.25, 0.2977], ["O", "4f", 0.1185, 0.509, 0.4087], ["O", "4f", 0.4809, 0.0032, 0.7368], ["Br", "2e", 0.1919, 0.25, 0.9236]], "relaxed_in": "r²SCAN", "starting_structure": "a calculated one from the Materials Project", "slab": {"atoms": 72, "thickness_A": 30.8, "surface_cell": {"a": 5.38, "b": 8.34, "gamma": 90.0}}}, "values": {"surface_energy_J_per_m2": 0.094, "ionisation_energy_eV": 6.41, "electron_affinity_eV": 2.7, "ionisation_energy_hse06_eV": 6.82, "electron_affinity_hse06_eV": 2.45, "gap_at_face_eV": 3.7, "tensile_surface_stress_averaged_over_directions_N_per_m": 0.0, "outer_atoms_move_out_from_slab_middle_A": {"Br": -0.14}}, "ground_state": {"method": "r²SCAN", "program": "dft", "energy_above_hull_meV_per_atom": 0, "magnetic_order": "none"}, "notes_on_the_results": {"notes": ["The face is weakly bound and r²SCAN lacks long-range dispersion forces, so its surface energy may be too low.", "The values leave out spin–orbit coupling, which takes the crystal's gap from 3.70 to 3.41 eV, and can move both band edges."]}, "run_times": {"this_property": ["The learned potential PET-OMat, first guess at the structure, which DFT may not use (24 atoms): 17 s on 4 vCPUs (AMD EPYC).", "The learned potential PET-OMat, screening and relaxations of candidate slabs, 3 runs: from 2.5 min (at most 128 atoms, 1 face) to 8.1 min (at most 128 atoms, 12 faces) on 16 vCPUs (Intel Xeon), summing to 15 min.", "r²SCAN relaxation in a fixed cell, 4 runs (cell with vacuum): from 17 s (48 atoms, 6 k-points, 8 steps) to 79 s (120 atoms, 3 k-points, 8 steps) on 16 vCPUs, summing to 3.1 min.", "r²SCAN single point, 6 runs (cell with vacuum): from 8 s (48 atoms, 6 k-points) to 31 s (120 atoms, 4 k-points) on 16 vCPUs, summing to 2.0 min.", "r²SCAN single point, 2 runs (24 atoms): 9 s (36 k-points) and 16 s (28 k-points) on 4 vCPUs.", "r²SCAN single point with band energies, 2 runs (cell with vacuum): 69 s (72 atoms, 12 k-points, bands at 22 k-points) and 1.7 min (120 atoms, 4 k-points, bands at 13 k-points) on 16 vCPUs.", "r²SCAN single point with band energies, 2 runs (24 atoms, bands at 1 k-point): 7 s (18 k-points) and 13 s (12 k-points) on 4 vCPUs.", "HSE06 single point with band energies (24 atoms, 12 k-points, bands at 3 k-points): 21 s on 16 vCPUs (AMD EPYC).", "HSE06 single point, 2 runs (cell with vacuum): 95 s (48 atoms, 6 k-points) and 3.4 min (72 atoms, 3 k-points) on 16 vCPUs (Intel Xeon).", "Together these used 7.6 vCPU-hours.", "These runs were for 2 cuts of its faces together."]}}